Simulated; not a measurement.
{"formula": "YGaO3", "space_group": "Pnma", "property": "self-trapping of a carrier as a small polaron", "of": {"carrier": "electron"}, "method": {"name": "r²SCAN supercell at one k-point, searched from several distortions in PBEsol, with the carrier's self-interaction avoided by taking its energy from an orbital of the distorted, neutral cell and its forces from a run with a twentieth of it, and corrected for the cell's size", "program": "VASP 6.6.1, with our DFT code for the permittivities, and pydefect 0.10.1 for the correction", "known_error": "In 34 cases in oxides and halides, of which only three were free holes, it agreed with measurement on whether a carrier traps itself."}, "notes": ["A starting distortion around a single atom was calculated for Ga and Y, and for no other element.", "The remaining notes are on the crystal's structure and ground state.", "The gap in r²SCAN is typically 20 to 30% too narrow, by our tests."], "values": {"trapping_energy_eV": 0.0}, "structure": {"cell": {"a": 5.536, "b": 7.545, "c": 5.256}, "sites": [["Y", "4c", 0.0671, 0.25, 0.4821], ["Ga", "4a", 0, 0, 0], ["O", "4c", 0.4651, 0.25, 0.6057], ["O", "8d", 0.197, 0.5543, 0.6952]], "relaxed_in": "r²SCAN", "starting_structure": "a calculated one from the Materials Cloud three-dimensional crystals database, as copied in the data set Massive Atomic Diversity"}, "ground_state": {"method": "r²SCAN", "program": "our DFT code", "energy_above_hull_meV_per_atom": 31, "magnetic_order": "none"}, "notes_on_the_results": {"notes": ["The supercell has 80 atoms, and its images lie 10.5 Å apart. In that cell, at one mean-value k-point, away from Γ, VASP relaxed three starting distortions with PBEsol, in which none bound the electron, and then the likeliest that hadn't stayed localised with r²SCAN. In r²SCAN, at that k-point, the undistorted cell's lowest empty orbital is 52% on Ga, 38% on O and 10% on Y, counting only what lies within spheres about the atoms, which would miss much of it if it is s-like.", "No self-trapped electron was found. Held on a single Ga (one with 6 O neighbours), it costs 0.6 eV more than a free one in PBEsol. From the likeliest other starting structure it spread too far to count as localised in both functionals, even when the forces that it exerts on the atoms were artificially increased. So the trapping energy is given as 0. A large polaron, wider than the cell, isn't ruled out."]}, "run_times": {"this_property": ["Our DFT code, r²SCAN single point (20 atoms, 54 k-points): 10 s on 4 vCPUs (AMD EPYC).", "Our DFT code, r²SCAN DFPT Γ-point phonons, permittivity and Born charges with their ground state (20 atoms, 54 k-points, further k-points of its own for the field's response): 30 s on 16 vCPUs (AMD EPYC).", "pydefect, finite-size charge corrections, 2 runs: 3 to 4 s each on 4 vCPUs (AMD EPYC)."]}}